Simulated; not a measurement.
{"formula": "Ba2Mg4GeSi3", "space_group": "P-4m2", "property": "optical response and colour of a metal", "method": {"name": "r²SCAN", "program": "dft", "known_error": "In our tests on 21 metals, its reflectance near 633 nm missed the measured one by 4 percentage points in the median, but by 19 to 28 in copper, TiN and AuAl₂, and in an earlier test by 38 in VN."}, "notes": ["The spectrum is that of independent particles, without local fields or spin–orbit coupling. The free electrons' damping isn't calculated, but taken as 0.1 eV. The transitions between bands are smeared by 0.1 eV, and their lifetimes, which would smooth peaks and dips, are left out.", "A reflectance is a flat surface's at normal incidence, and the colour is that of its mirror reflection in daylight. They and ε are means over polarisations. The film is free-standing and has that mean ε, and the sunlight is AM1.5G. The sphere is far smaller than the wavelength, and a value for a range is a mean over photon energy. The dip is the lowest clear local minimum from 390 to 750 nm, and its place is only rough.", "The lowest plasmon is taken as the first energy at which ε₁ rises through zero with an ε₂ under 2, or under 5 if that zero is sharp. The strongest peak of energy loss can lie far higher. Over 8 eV ε₁ often grazes zero, so the plasmon can be many eV wide, and another zero could have counted. Its energy hasn't been tested against measurement."], "values": {"unscreened_plasma_energy_of_free_electrons_eV": 4.24, "least_unscreened_plasma_energy_over_polarisations_eV": 0.54, "polarisation_of_plasmon_and_onset": "across c", "lowest_plasmon_eV": 11.85, "interband_onset_eV": null, "reflectance_percent": {"450 nm": 48, "550 nm": 41, "633 nm": 35, "650 nm": 34}, "permittivity_at_633_nm": {"ε1": 10, "ε2": 9.7}, "dip_in_reflectance": {"wavelength_nm": 750, "reflectance_percent": 34}, "interband_ε2": {"0.5 eV": 22, "0.75 eV": 9.6, "1 eV": 6.4, "1.25 eV": 5.4, "1.5 eV": 5.9, "2 eV": 9.9, "3 eV": 20, "5 eV": 5.8}, "colour_CIELAB": {"L*": 70, "a*": -3, "b*": -9, "C*": 10}, "sunlight_absorbed_by_an_opaque_piece_percent": 51, "daylight_through_a_10_nm_film_percent": 31, "width_of_hyperbolic_range_eV": 1.04, "absorption_of_a_small_sphere_in_water_um2_per_um3": {"400 to 700 nm": 10, "700 to 1350 nm": 10}, "mean_interband_ε2_from_800_to_2500_nm": 8.6}, "structure": {"cell": {"a": 4.63, "c": 11.368}, "sites": [["Ba", "2g", 0, 0.5, 0.2529], ["Mg", "1a", 0, 0, 0], ["Mg", "1b", 0.5, 0.5, 0], ["Mg", "2g", 0, 0.5, 0.6307], ["Ge", "1c", 0.5, 0.5, 0.5], ["Si", "1d", 0, 0, 0.5], ["Si", "2g", 0, 0.5, 0.8659]], "relaxed_in": "r²SCAN", "starting_structure": "a calculated one from the Alexandria database"}, "ground_state": {"method": "r²SCAN", "program": "dft", "energy_above_hull_meV_per_atom": 65, "magnetic_order": "none"}, "notes_on_the_results": {"notes": ["The free electrons' plasma energy is 4.24 eV (5.2 across c and 0.5 along c). The plasmon is given for light polarised across c, where the crystal conducts best. That polarisation's ε₁ first rises through zero at 1.56 eV, but with an ε₂ of 5.5 that is too damped to count as a plasmon. The lowest zero that is sharp, or has little loss, is the plasmon at 11.85 eV.", "Up to 8 eV, the mean ε₂ of the transitions between bands has a local peak of 20 at 3.0 eV. For light polarised across c, the ε₂ of the transitions between bands is already over 1 at 0.3 eV, the lowest energy that is looked at, so no onset is given. A clear window, in which it stays under 1 just above the plasmon, is looked for only where the plasmon lies under 5 eV.", "At 633 nm, by axis, ε is 5.9 + 6.6i across c and 19 + 16i along c. Depending on the polarisation, it reflects 29% across c and 47% along c, a contrast of 18 points.", "Between 0.5 and 5 eV, a small sphere of it in water absorbs with its most prominent peak at 1.45 eV, where its cross-section for each volume is 19 μm² per μm³ and ε is −2.9 + 5.5i for the polarisation that absorbs most. By 5 eV that cross-section has risen further, to 89. The sphere's plasmon needs ε₁ near −3.5 and a small ε₂.", "From 0.3 eV, the lowest energy that is looked at, to 1.34 eV the crystal is hyperbolic: ε₁ is negative for one polarisation and positive for another, and in both larger in size than ε₂. The loss matters least at 0.80 eV, where ε is −38 + 15i across c and 15 + 5.3i along c. Its upper end is set by the negative ε₁, and just beyond it ε is −5.8 + 5.9i across c."]}, "run_times": {"this_property": ["r²SCAN single point with independent-particle optics (10 atoms, 256 k-points, 128-point k-mesh for the optics, 123 bands, k·p interpolation between the k-points): 1.7 min on 4 vCPUs (AMD EPYC)."]}}